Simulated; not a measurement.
{"formula": "Mg2Ag2Ga", "space_group": "Cmc2_1", "property": "Bader charges", "method": {"name": "r²SCAN, with Bader's analysis of the density", "program": "our DFT code", "known_error": "In our tests on over 100 crystals, our DFT code's and VASP's mean charges of an element differed by 0.01 e in the median, and by about 0.3 e at most, in perchlorates, where our DFT code's match a calculation with all the electrons."}, "notes": ["Sites are numbered by element in the order of the structure's list, and are given only where an element's atoms differ by 0.05 e or more.", "A Bader charge is not an oxidation state: in a salt it's usually smaller, and in an alloy it also counts how the atoms share the space.", "Our own script averages the atoms' charges, and gives any maximum of the density on a bond between two like atoms of a non-metal or metalloid to those atoms.", "Electrons between the atoms, as in an electride, count as an atom's unless the density has a maximum there."], "values": {"mean_charges_e": {"Mg": 1.53, "Ag": -1.16, "Ga": -0.74}, "charges_of_unlike_sites_e": {"Ag1": -1.23, "Ag2": -1.09}, "mean_basin_volumes_Å3": {"Mg": 6.7, "Ag": 26.9, "Ga": 23.9}}, "structure": {"cell": {"a": 4.344, "b": 14.82, "c": 5.657}, "sites": [["Mg", "4a", 0, 0.017, 0], ["Mg", "4a", 0, 0.218, 0.0337], ["Ag", "4a", 0, 0.1649, 0.5435], ["Ag", "4a", 0, 0.3919, 0.7486], ["Ga", "4a", 0, 0.3967, 0.267]], "relaxed_in": "r²SCAN", "starting_structure": "a calculated one from the Alexandria database"}, "ground_state": {"method": "r²SCAN", "program": "our DFT code", "energy_above_hull_meV_per_atom": 70, "magnetic_order": "none"}, "run_times": {"this_property": ["Our DFT code, r²SCAN single point with Bader charges (10 atoms, 480 k-points): 74 s on 4 vCPUs (Intel Xeon)."]}}